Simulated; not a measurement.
{"formula": "FeRuPt14", "space_group": "Amm2", "property": "magnetic ground state among collinear orders", "method": {"name": "r²SCAN", "program": "dft", "known_error": "On metals of V to Ni other than oxides and halides in our tests, it told rightly whether a magnet has a net moment or is an antiferromagnet in 82 of 96, made strong magnets' net moments 14% too large on average, and gave moments to 13 of 22 that have no magnetic order. Its competing phases and elements may have used any of our builds. Put on one zero, their energies agreed within 0.13 meV per atom in nine of ten, but about one magnetic run in fifty ended in another state."}, "notes": ["The moments are spins alone, and a site's is that within a sphere whose radius is about 0.4 of its atom's shortest bond.", "A label such as Pt3 counts that element's sites, in the structure's order.", "The values with spin–orbit coupling rest on a further run, with no atom moved and the spins started along c. All the others leave it out.", "r²SCAN puts the magnetic metals Cr, Fe and Co too low in energy beside many of their compounds, so one that has been made can seem unstable, most of all where that element is among its competing phases.", "Plain r²SCAN's moments in the antiferromagnetic metals that we tested were about right where the measured ones are large, but 1 to 2 μB too high where those are about 2 μB or less. Plain r²SCAN also gives moments, small or large, to many metals that have no magnetic order.", "The magnetic orders were compared without spin–orbit coupling, which is strong on Ru, and can change which is lowest."], "caution": "Some of these results are doubtful; see the notes after them.", "structure": {"cell": {"a": 9.172, "b": 5.514, "c": 9.559}, "sites": [["Fe", "2a", 0, 0, 0], ["Ru", "2a", 0, 0, 0.4997], ["Pt", "2b", 0.5, 0, 0.164], ["Pt", "2b", 0.5, 0, 0.6644], ["Pt", "4c", 0.2449, 0, 0.8357], ["Pt", "4c", 0.2465, 0, 0.3356], ["Pt", "4d", 0, 0.2496, 0.2538], ["Pt", "4e", 0.5, 0.2499, 0.9146], ["Pt", "8f", 0.2401, 0.2494, 0.0829]], "relaxed_in": "r²SCAN", "starting_structure": "a calculated one from the Alexandria database"}, "values": {"magnetic_order": "antiferromagnetic", "kind_of_order_is_decided_in_this_method": true, "net_moment_μB_per_formula_unit": 0.0, "site_moments_μB": {"Fe": [3.54, -3.54], "Ru": [1.45, -1.45], "Pt3": [0.08, -0.08], "Pt4": [0.04, -0.04], "Pt5": [0.04, -0.04], "Pt6": [0.07, -0.07], "Pt7": [0.14, -0.14]}, "with_spin_orbit": {"sizes_of_spin_moments_μB": {"Fe": 3.52, "Ru": 1.33}}, "without_it_on_the_same_k_points": {"sizes_of_spin_moments_μB": {"Fe": 3.54, "Ru": 1.45}}, "list_of_orders": [{"order": "the ground state's order (spins opposed in none of the Fe–Ru pairs at 2.76 Å, all at 4.79 Å and none of the Fe–Fe pairs at 9.16 Å)", "energy_meV_per_magnetic_atom": -12.9}, {"order": "spins opposed in none of the Fe–Ru pairs at 2.76 Å, all at 4.79 Å and all of the Fe–Fe pairs at 9.16 Å", "energy_meV_per_magnetic_atom": -11.4}, {"order": "parallel spins", "energy_meV_per_magnetic_atom": 0}]}, "ground_state": {"method": "r²SCAN", "program": "dft", "energy_above_hull_meV_per_atom": 63}, "notes_on_the_results": {"notes": ["By their coarse meshes of k-points, the list's energies can be several meV off.", "Spins are parallel out to 2.76 Å, and opposed in all of the Fe–Ru pairs at 4.78 Å and in 2/3 of the Fe–Fe pairs at 5.52 Å. The spins form alternating (001) layers, 4.8 Å apart.", "This is the lowest state found from 14 collinear starts. The list's distances and energies, per Fe or Ru atom, are from rougher runs with fewer k-points, on the structure relaxed from parallel spins. With the two compared states relaxed and with the full k-points, this state lies 8.7 meV per Fe or Ru atom below parallel spins. The list leaves out further states, from +13.3 up."]}}